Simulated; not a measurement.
{"formula": "ScRu6P4", "space_group": "P-6m2", "property": "phonon spectrum", "method": {"name": "harmonic phonons by finite displacements in r²SCAN", "program": "The DFT code for the forces and phonopy 4.13 for the interpolation, with our own scripts for the force constants and sums", "known_error": "In our tests on crystals that r²SCAN makes metals without moments, the entropy at 298 K was typically 2% from the measured one and at worst 13% too low (13 crystals), the highest optical frequency at Γ, without any longitudinal shift, typically 4% and at worst 14% (14), and the zone's boundary wasn't tested."}, "notes": ["The force constants are from frozen waves at 6 distinct wavevectors, on a superlattice that is at least 13 Å across.", "The electrons are smeared by 0.15 eV, which weakens any anomaly that comes from the Fermi surface.", "The sums over the modes are given whether or not the crystal survives to each temperature, and leave out anharmonicity, thermal expansion and the electrons' part.", "The k-points can move a metal's low modes far: in our tests a denser mesh raised one by half in one metal, and made a large imaginary one real in another.", "An instability that the Fermi surface causes between the calculated wavevectors could be missed, as could a weak one to a uniform strain.", "The Debye temperature is that of a Debye spectrum with the same mean frequency, and can lie far from the usual one, which rests on the sound waves.", "The dispersion's lines are in the reciprocal axes of the conventional cell, and run from Γ up to the wave that doubles the primitive cell. A point with * is interpolated, which is least sure for the lowest branches, and can make a real mode imaginary."], "values": {"has_imaginary_modes": false, "highest_frequency_cm-1": 452, "optical_frequencies_at_gamma_cm-1": [62, 124, 124, 144, 144, 164, 164, 168, 195, 209, 209, 210, 212, 212, 229, 229, 231, 259, 311, 311, 319, 319, 338, 340, 340, 342, 354, 410, 452, 452], "frequencies_at_zone_boundary_cm-1": {"L": [55, 77, 127, 134, 136, 150, 151, 158, 159, 171, 187, 193, 196, 199, 200, 213, 216, 222, 227, 246, 258, 306, 308, 321, 322, 330, 334, 335, 369, 376, 418, 425, 428], "M": [60, 73, 103, 124, 130, 139, 145, 147, 155, 168, 174, 187, 197, 206, 211, 220, 220, 221, 242, 244, 251, 293, 310, 313, 322, 329, 338, 347, 353, 353, 415, 438, 442], "A": [89, 89, 126, 129, 129, 159, 159, 159, 169, 169, 170, 170, 178, 178, 220, 225, 225, 227, 227, 231, 267, 305, 305, 323, 323, 330, 334, 334, 356, 387, 420, 429, 429]}, "dispersion_cm-1": {"(ζ, 0, 0)": {"ζ = 0": [0, 0, 0, 62, 124, 124, 144, 144, 164, 164, 168, 195, 209, 209, 210, 212, 212, 229, 229, 231, 259, 311, 311, 319, 319, 338, 340, 340, 342, 354, 410, 452, 452], "ζ = 1/4*": [45, 48, 80, 92, 123, 134, 139, 145, 163, 168, 174, 183, 207, 207, 210, 215, 219, 227, 235, 239, 254, 302, 311, 316, 320, 334, 339, 340, 351, 353, 412, 446, 447], "ζ = 1/2": [60, 73, 103, 124, 130, 139, 145, 147, 155, 168, 174, 187, 197, 206, 211, 220, 220, 221, 242, 244, 251, 293, 310, 313, 322, 329, 338, 347, 353, 353, 415, 438, 442]}, "(ζ, ζ, 0)": {"ζ = 0": [0, 0, 0, 62, 124, 124, 144, 144, 164, 164, 168, 195, 209, 209, 210, 212, 212, 229, 229, 231, 259, 311, 311, 319, 319, 338, 340, 340, 342, 354, 410, 452, 452], "ζ = 1/3*": [78, 98, 99, 127, 129, 135, 137, 140, 152, 169, 175, 202, 206, 208, 211, 212, 217, 220, 241, 242, 251, 292, 312, 315, 321, 328, 336, 348, 353, 354, 419, 433, 441], "ζ = 1/2": [60, 73, 103, 124, 130, 139, 145, 147, 155, 168, 174, 187, 197, 206, 211, 220, 220, 221, 242, 244, 251, 293, 310, 313, 322, 329, 338, 347, 353, 353, 415, 438, 442]}, "(0, 0, ζ)": {"ζ = 0": [0, 0, 0, 62, 124, 124, 144, 144, 164, 164, 168, 195, 209, 209, 210, 212, 212, 229, 229, 231, 259, 311, 311, 319, 319, 338, 340, 340, 342, 354, 410, 452, 452], "ζ = 1/4": [75, 75, 102, 113, 113, 126, 153, 153, 162, 162, 179, 193, 202, 202, 204, 217, 217, 229, 229, 233, 263, 309, 309, 322, 322, 331, 331, 335, 352, 379, 415, 440, 440], "ζ = 1/2": [89, 89, 126, 129, 129, 159, 159, 159, 169, 169, 170, 170, 178, 178, 220, 225, 225, 227, 227, 231, 267, 305, 305, 323, 323, 330, 334, 334, 356, 387, 420, 429, 429]}}, "density_of_states": {"bin_width_cm-1": 25, "percent_of_modes": [0, 0, 2, 5, 5, 6, 12, 8, 12, 9, 3, 1, 11, 10, 5, 1, 3, 6, 0]}, "mean_frequency_cm-1": 240, "mean_frequency_by_element_cm-1": {"Sc": 165, "Ru": 192, "P": 330}, "debye_temperature_of_the_mean_frequency_K": 460, "widest_gap_cm-1": 25, "branch_groups": [{"branches": 21, "range_cm-1": [0, 267], "kinetic_energy_percent": {"Ru": 78, "Sc": 13}}, {"branches": 9, "range_cm-1": [292, 387], "kinetic_energy_percent": {"P": 83, "Ru": 15}}, {"branches": 3, "range_cm-1": [410, 452], "kinetic_energy_percent": {"P": 87, "Ru": 13}}], "zero_point_energy_meV_per_atom": 44.6, "vibrational_free_energy_meV_per_atom": {"50 K": 44, "100 K": 42, "200 K": 30, "298 K": 8, "600 K": -99, "1000 K": -300}, "vibrational_entropy_J_per_K_mol_atoms": {"50 K": 1.5, "100 K": 6.4, "200 K": 17.1, "298 K": 25.4, "600 K": 41.7, "1000 K": 54.2}, "isochoric_heat_capacity_J_per_K_mol_atoms": {"50 K": 3.7, "100 K": 11.2, "200 K": 19.3, "298 K": 22.0, "600 K": 24.2, "1000 K": 24.7}, "isochoric_specific_heat_at_298_K_J_per_g_K": 0.313, "mean_on_site_force_constant_N_per_m": {"Sc": 79, "Ru": 252, "P": 210}, "rms_displacement_along_one_axis_at_298_K_Å": {"Sc": 0.089, "Ru": 0.061, "P": 0.062}, "rms_displacement_along_one_axis_at_0_K_Å": {"Sc": 0.05, "Ru": 0.032, "P": 0.043}, "rms_displacement_by_axis_at_298_K_Å": {"Sc": {"c": 0.075, "perpendicular to c": 0.096}, "Ru": {"c": 0.06, "perpendicular to c": 0.061}, "P": {"c": 0.062, "perpendicular to c": 0.062}}}, "structure": {"cell": {"a": 6.89, "c": 3.648}, "sites": [["Sc", "1a", 0, 0, 0], ["Ru", "3j", 0.5359, 0.4641, 0], ["Ru", "3k", 0.1968, 0.8032, 0.5], ["P", "1c", "1/3", "2/3", 0], ["P", "3k", 0.8141, 0.1859, 0.5]], "relaxed_in": "r²SCAN", "starting_structure": "a calculated one from the Materials Project"}, "ground_state": {"method": "r²SCAN", "program": "dft", "energy_above_hull_meV_per_atom": 0, "magnetic_order": "none"}, "notes_on_the_results": {"notes": ["The zone's boundary is listed only where a wave doubles the cell. The softest mode there has 86% of its kinetic energy on Ru and 12% on Sc. Ru moves furthest."]}, "run_times": {"this_property": ["r²SCAN single point (11 atoms, 1,024 k-points): 39 s on 4 vCPUs (AMD EPYC).", "r²SCAN single point, 50 runs: from 39 s (11 atoms, 1,024 k-points) to 5.1 min (44 atoms, 256 k-points) on 16 vCPUs, summing to 1.8 h.", "phonopy, phonon spectrum and thermal properties from given force constants (11 atoms): 2 s on 4 vCPUs (Intel Xeon).", "phonopy, phonon density of states from given force constants (11 atoms): 1 s on 4 vCPUs (Intel Xeon).", "phonopy, phonon dispersion from given force constants (11 atoms): 1 s on 4 vCPUs (Intel Xeon).", "Together these used 29 vCPU-hours."]}}